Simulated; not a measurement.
{"material": "amorphous SiO₂/largely crystalline HfO₂ with an oxide layer of 75% Gd and 25% V", "family": "dipole layers between amorphous silica and largely crystalline hafnia", "design": {"dopant": "V", "codopant": "Gd", "share": 75}, "added_cations_1e14_per_cm2": {"Gd": 5.44, "V": 1.81}, "method": "Learned potentials made this structure. NEP89 quenched the two films, and PET-MAD relaxed them, and then, with every mass set to 25 u, melted the middle of the stack at 5000 K, held it at 3200 K for 4.5 ps, cooled it to 1400 K in 9 ps and then to 100 K, and relaxed it. r²SCAN in VASP at 420 eV (PAW, Γ point, dipole correction) then relaxed it for up to 12 steps, towards 0.12 eV/Å. Atoms tagged 0 stayed where the potentials put them, and those tagged 2 moved as one body. A threshold shift is the vacuum step of a blank, which is the same stack with a layer of HfO₂, less this stack's. The learned potential is poor for open 4f shells, so it melted Y in place of Gd, and only the DFT relaxation tells the two apart. There Gd is trivalent, with its 4f electrons held in the core, so their levels are left out of the gap. Our DFT code has no PAW file of Eu, Gd or Yb with 4f in the core, so VASP calculated these cells. The undoped ones are our DFT code's.", "check_against_measurements": "This method missed its check: for six elements, differences between mean shifts were 0.32 V off, where 0.25 was allowed and predicting no change gives 0.44. That supports a large change's direction, and not its size. The other quantities are unchecked. Measured with Gd alone, in other stacks: about −0.35 V from a cap of unknown dose, though +0.11 V without the gate's silicon overlayer (Caraveo-Frescas et al., Applied Physics Letters, 2012). No measured shift was compared for V.", "limits": "There is no silicon channel, gate metal or fixed charge, and the layer was put at the interface by hand. The potentials have no explicit long-range electrostatics. PET-MAD's energies favour large dipoles more than r²SCAN's do, so it probably exaggerates differences between layers. The slab's free faces can set its gap. The melt's height is fixed by an assumed volume for each oxide, which the added thickness mostly repeats.", "note": "This is one small glass. Its step scatters from glass to glass by 0.6 to 1.2 V, depending on the layer, so only the mean of many is a prediction. A state's shares are of its weight inside VASP's PAW spheres, and another division would give other shares.", "zero_of_the_shifts": "The blank only adds HfO₂ to HfO₂, which should shift nothing, yet its vacuum step lies 0.26 ± 0.05 V from that of the stack with no layer, for an unknown cause. So the zero of these shifts is unsure by about that much, and those from the blank were mostly more negative than the measured ones.", "threshold_shift_of_all_cells_V": {"mean": -0.349, "standard_error": 0.066, "cells": 128, "mean_from_the_stack_with_no_layer": -0.084}, "r2SCAN": {"vacuum_step_hafnia_less_silica_eV": -1.721, "slab_gap_eV": 1.324, "highest_filled_state_shares": {"O": 0.96, "Si": 0.0, "Hf": 0.02, "Gd": 0.02, "V": 0.0}, "lowest_empty_state_shares": {"O": 0.15, "Si": 0.0, "Hf": 0.02, "Gd": 0.04, "V": 0.79}, "threshold_shift_V": 0.973, "largest_force_left_eV_per_angstrom": 0.149, "dopants": {"Gd": {"effective_coordination_number": 4.85, "oxygen_bond_angstrom": 2.249, "share_of_its_oxygens_on_Si": 0.23, "share_of_its_oxygens_on_Hf": 0.59}, "V": {"effective_coordination_number": 4.07, "oxygen_bond_angstrom": 1.747, "share_of_its_oxygens_on_Si": 0.0, "share_of_its_oxygens_on_Hf": 0.67}}, "Si_O_Si_bridges": 44, "oxygens_on_one_Si": 8, "O_O_bonds": 0}, "structure_from_the_learned_potentials": {"cell_angstrom": [10.5, 10.5, 29.0], "elements": "O Si Si O Si Si O O O O O O O O Si Si O Si O O Si O Si O O O O O O O O O Si Si Si Si O Si O O O O O O O O O Si Si Si O O Si O Si Si Si O O Si O Si O O O O O O O O Si O O O O Hf O Hf Hf O O Hf O O Hf O O O O O O O O O Hf O O O O Hf Hf O Hf Hf Hf O O Hf O Hf O O Hf Hf Hf O Hf O Hf Hf O Hf O O O O O O O O O O O O Hf O O Hf O O Hf Hf O O Gd O Gd O O V O O O Gd Gd O Gd O V O O O O O O Gd", "tags": "0011110101001001111010101000011110000011100111111000010001011110000010012121122121112112222211121212122112222122222112121111111221211112222112121111111111111111111111", "positions_angstrom": [[3.792, 8.636, 7.449], [7.759, 6.128, 5.716], [9.97, 1.418, 9.357], [4.239, 1.0, 12.58], [0.078, 8.752, 8.789], [2.267, 9.164, 10.764], [2.529, 9.743, 5.52], [4.077, 4.824, 9.537], [0.84, 8.974, 7.323], [9.596, 7.437, 8.722], [9.82, 1.981, 7.852], [0.315, 0.647, 5.832], [1.156, 8.359, 9.927], [5.934, 2.507, 5.426], [5.158, 8.145, 8.19], [4.538, 1.836, 11.245], [9.174, 7.901, 12.849], [3.226, 0.941, 8.885], [6.623, 3.306, 9.229], [5.305, 6.587, 7.808], [8.897, 3.965, 12.786], [7.894, 6.068, 7.327], [3.76, 4.677, 11.083], [7.062, 10.428, 5.38], [8.681, 2.077, 10.099], [6.581, 5.103, 5.268], [7.075, 1.338, 7.578], [5.059, 8.904, 5.143], [7.426, 7.683, 5.307], [5.176, 8.06, 9.814], [3.276, 8.193, 11.525], [5.807, 1.275, 10.374], [7.963, 3.557, 10.115], [0.003, 4.905, 5.855], [1.467, 10.311, 6.605], [2.9, 5.617, 5.649], [6.392, 8.9, 7.448], [5.436, 4.038, 5.733], [2.193, 4.317, 11.212], [4.454, 5.988, 11.73], [8.856, 5.386, 13.534], [0.161, 3.307, 5.702], [8.515, 2.015, 5.529], [7.667, 3.914, 11.673], [1.615, 10.054, 11.939], [0.72, 2.092, 10.193], [3.296, 1.986, 10.169], [9.712, 6.762, 13.843], [6.069, 1.818, 8.798], [7.073, 1.446, 5.959], [10.377, 5.223, 7.454], [4.625, 1.343, 8.157], [3.629, 8.592, 5.813], [8.77, 4.837, 9.487], [6.535, 8.962, 5.809], [9.963, 1.967, 6.232], [4.356, 5.309, 8.073], [1.666, 2.281, 12.744], [9.2, 5.596, 5.134], [1.103, 3.104, 11.465], [3.122, 10.046, 9.689], [4.773, 7.609, 11.372], [9.996, 10.262, 9.244], [1.372, 5.433, 5.181], [4.016, 4.548, 5.062], [2.956, 5.472, 7.275], [5.168, 4.098, 7.349], [2.117, 0.875, 7.679], [10.245, 3.851, 11.885], [3.246, 7.139, 5.242], [9.157, 5.873, 8.307], [6.16, 1.15, 17.826], [4.268, 7.447, 23.938], [3.786, 6.901, 16.802], [0.771, 10.261, 23.893], [7.824, 2.541, 18.385], [6.174, 3.782, 18.217], [0.77, 3.641, 22.403], [4.271, 8.893, 22.416], [8.727, 2.769, 13.828], [6.023, 5.056, 21.921], [6.164, 4.986, 19.849], [9.189, 8.923, 18.193], [2.314, 1.341, 17.397], [4.27, 3.64, 22.405], [3.134, 4.68, 14.897], [5.021, 2.399, 15.632], [6.022, 10.306, 21.931], [0.77, 5.006, 23.878], [7.768, 10.26, 23.892], [7.772, 5.007, 23.878], [2.521, 5.055, 21.922], [7.724, 3.747, 20.286], [7.692, 9.125, 20.31], [2.387, 0.059, 19.774], [7.768, 2.203, 23.934], [3.535, 7.451, 14.298], [7.768, 7.447, 23.937], [8.417, 6.309, 17.854], [6.019, 6.302, 23.508], [5.956, 0.057, 19.677], [4.268, 2.201, 23.936], [0.77, 8.894, 22.418], [9.576, 10.172, 19.762], [10.16, 7.139, 17.171], [2.521, 2.526, 22.121], [9.52, 7.78, 22.126], [7.77, 8.894, 22.417], [9.519, 10.306, 21.936], [2.019, 6.241, 15.325], [6.019, 7.78, 22.125], [2.52, 10.307, 21.934], [9.519, 6.301, 23.508], [9.518, 1.059, 23.517], [2.52, 6.302, 23.508], [0.814, 9.238, 20.329], [9.444, 5.359, 19.766], [0.77, 2.203, 23.933], [7.46, 7.753, 18.791], [6.02, 1.055, 23.515], [5.774, 8.532, 15.551], [4.093, 7.871, 18.638], [4.18, 1.136, 19.63], [9.185, 1.769, 17.038], [7.912, 1.042, 19.707], [0.882, 0.41, 14.871], [5.849, 9.072, 18.284], [9.519, 2.528, 22.122], [4.274, 10.259, 23.89], [5.872, 8.121, 12.38], [4.271, 5.006, 23.878], [0.934, 4.115, 20.201], [0.584, 1.098, 19.424], [5.807, 5.916, 14.792], [2.383, 0.585, 13.372], [9.521, 5.055, 21.921], [6.018, 2.527, 22.122], [7.769, 3.642, 22.404], [2.521, 7.781, 22.126], [0.716, 5.505, 16.615], [2.021, 10.077, 16.34], [2.52, 1.057, 23.516], [4.228, 9.095, 20.304], [0.77, 7.447, 23.937], [4.337, 2.571, 17.768], [9.134, 7.286, 15.312], [9.258, 1.125, 14.978], [3.487, 10.342, 15.088], [2.756, 9.364, 18.181], [2.601, 4.82, 19.854], [0.785, 6.428, 13.828], [4.623, 3.43, 11.808], [7.504, 10.429, 14.67], [5.684, 0.291, 15.753], [7.381, 8.351, 13.866], [0.181, 6.65, 19.104], [4.914, 3.984, 14.189], [5.664, 6.61, 18.812], [4.78, 7.162, 15.348], [9.386, 3.866, 18.443], [7.726, 6.382, 20.284], [2.923, 6.434, 19.578], [1.23, 8.203, 16.259], [4.237, 4.108, 20.273], [2.649, 4.048, 18.308], [0.703, 2.851, 17.999]]}, "structure_after_r2SCAN": {"cell_angstrom": [10.5, 10.5, 29.0], "elements": "O Si Si O Si Si O O O O O O O O Si Si O Si O O Si O Si O O O O O O O O O Si Si Si Si O Si O O O O O O O O O Si Si Si O O Si O Si Si Si O O Si O Si O O O O O O O O Si O O O O Hf O Hf Hf O O Hf O O Hf O O O O O O O O O Hf O O O O Hf Hf O Hf Hf Hf O O Hf O Hf O O Hf Hf Hf O Hf O Hf Hf O Hf O O O O O O O O O O O O Hf O O Hf O O Hf Hf O O Gd O Gd O O V O O O Gd Gd O Gd O V O O O O O O Gd", "tags": "0011110101001001111010101000011110000011100111111000010001011110000010012121122121112112222211121212122112222122222112121111111221211112222112121111111111111111111111", "positions_angstrom": [[3.792, 8.636, 7.449], [7.759, 6.128, 5.716], [9.965, 1.418, 9.356], [4.201, 1.074, 12.591], [0.084, 8.747, 8.791], [2.256, 9.192, 10.761], [2.529, 9.743, 5.52], [4.049, 4.776, 9.506], [0.84, 8.974, 7.323], [9.601, 7.433, 8.724], [9.82, 1.981, 7.852], [0.315, 0.647, 5.832], [1.176, 8.35, 9.92], [5.934, 2.507, 5.426], [5.158, 8.145, 8.19], [4.512, 1.863, 11.221], [9.389, 8.186, 12.659], [3.222, 0.944, 8.874], [6.615, 3.307, 9.217], [5.305, 6.587, 7.808], [8.859, 4.143, 12.729], [7.894, 6.068, 7.327], [3.724, 4.701, 11.046], [7.062, 10.428, 5.38], [8.663, 2.066, 10.096], [6.581, 5.103, 5.268], [7.075, 1.338, 7.578], [5.059, 8.904, 5.143], [7.426, 7.683, 5.307], [5.146, 8.089, 9.801], [3.286, 8.276, 11.564], [5.793, 1.286, 10.378], [7.956, 3.556, 10.097], [0.003, 4.905, 5.855], [1.467, 10.311, 6.605], [2.9, 5.617, 5.649], [6.392, 8.9, 7.448], [5.436, 4.038, 5.733], [2.158, 4.347, 11.201], [4.407, 6.027, 11.644], [8.865, 5.674, 13.202], [0.161, 3.307, 5.702], [8.515, 2.015, 5.529], [7.635, 3.936, 11.641], [1.582, 10.114, 11.903], [0.702, 2.115, 10.19], [3.274, 1.997, 10.148], [9.816, 6.961, 13.608], [6.065, 1.822, 8.79], [7.073, 1.446, 5.959], [10.377, 5.223, 7.454], [4.625, 1.343, 8.157], [3.629, 8.592, 5.813], [8.775, 4.828, 9.477], [6.535, 8.962, 5.809], [9.963, 1.967, 6.232], [4.356, 5.309, 8.073], [1.654, 2.312, 12.728], [9.2, 5.596, 5.134], [1.076, 3.132, 11.452], [3.115, 10.058, 9.683], [4.748, 7.63, 11.346], [10.009, 10.263, 9.255], [1.372, 5.433, 5.181], [4.016, 4.548, 5.062], [2.956, 5.472, 7.275], [5.168, 4.098, 7.349], [2.117, 0.875, 7.679], [10.211, 3.853, 11.876], [3.246, 7.139, 5.242], [9.157, 5.873, 8.307], [6.058, 1.22, 17.79], [4.118, 7.502, 23.726], [3.698, 6.934, 16.659], [0.62, 10.316, 23.681], [7.67, 2.594, 18.285], [6.05, 3.852, 18.05], [0.62, 3.696, 22.191], [4.12, 8.948, 22.204], [8.668, 3.089, 13.916], [5.872, 5.111, 21.71], [6.025, 5.062, 19.645], [9.054, 9.005, 17.984], [2.169, 1.267, 17.426], [4.119, 3.695, 22.193], [2.942, 4.518, 14.974], [4.782, 2.171, 15.598], [5.872, 10.361, 21.72], [0.619, 5.062, 23.666], [7.617, 10.315, 23.68], [7.622, 5.063, 23.666], [2.37, 5.11, 21.71], [7.567, 3.806, 20.11], [7.518, 9.158, 20.088], [2.172, 0.166, 19.538], [7.617, 2.258, 23.722], [3.648, 7.165, 14.124], [7.617, 7.502, 23.725], [8.246, 6.433, 17.533], [5.868, 6.358, 23.296], [5.81, 0.078, 19.535], [4.117, 2.256, 23.724], [0.62, 8.95, 22.206], [9.406, 10.247, 19.572], [10.031, 7.182, 16.96], [2.37, 2.581, 21.909], [9.37, 7.835, 21.914], [7.619, 8.949, 22.205], [9.368, 10.362, 21.724], [1.994, 6.214, 15.254], [5.868, 7.835, 21.913], [2.369, 10.362, 21.722], [9.368, 6.356, 23.296], [9.368, 1.114, 23.305], [2.369, 6.357, 23.296], [0.653, 9.329, 20.127], [9.312, 5.412, 19.591], [0.619, 2.258, 23.721], [7.316, 7.821, 18.531], [5.869, 1.11, 23.303], [5.921, 8.314, 15.37], [3.947, 7.922, 18.481], [4.032, 1.131, 19.511], [9.035, 1.802, 16.938], [7.788, 1.1, 19.603], [0.827, 0.52, 14.813], [5.686, 9.174, 17.992], [9.368, 2.583, 21.911], [4.123, 10.314, 23.678], [5.894, 8.107, 12.315], [4.12, 5.061, 23.666], [0.766, 4.168, 20.005], [0.37, 1.19, 19.278], [5.722, 5.544, 14.93], [2.347, 0.605, 13.344], [9.37, 5.11, 21.709], [5.867, 2.582, 21.91], [7.618, 3.697, 22.192], [2.37, 7.836, 21.914], [0.568, 5.54, 16.442], [1.884, 10.054, 16.239], [2.369, 1.112, 23.304], [4.192, 9.095, 20.118], [0.619, 7.502, 23.725], [4.184, 2.59, 17.694], [9.156, 7.441, 15.066], [9.164, 1.264, 14.845], [3.379, 10.204, 15.026], [2.579, 9.351, 18.068], [2.441, 4.886, 19.672], [0.854, 6.511, 13.695], [4.591, 3.458, 11.757], [7.385, 10.566, 14.569], [5.608, 0.09, 15.831], [7.491, 8.54, 13.642], [0.007, 6.708, 18.904], [4.701, 3.747, 14.163], [5.527, 6.7, 18.658], [4.846, 6.964, 15.264], [9.195, 3.958, 18.254], [7.601, 6.43, 20.009], [2.76, 6.508, 19.382], [1.174, 8.19, 16.105], [4.09, 4.152, 20.064], [2.484, 4.123, 18.116], [0.519, 2.937, 17.775]]}, "run_times": ["melt and quench of 2 cells with the learned potential PET-MAD, 64 runs (166 atoms): 2,123 to 7,068 s each on 4 vCPUs (AMD EPYC, Intel Xeon).", "r²SCAN relaxation in VASP, 128 runs (166 atoms): 1,186 to 7,533 s each on 16 vCPUs (AMD EPYC, Intel Xeon).", "HSE06 single point in VASP, 4 runs (166 atoms): 1,596 to 2,105 s each on 16 vCPUs (AMD EPYC)."]}